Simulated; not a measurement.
{"formula": "GeSiO4", "space_group": "I-4", "property": "relaxed structure and formation energy", "method": {"name": "r²SCAN", "program": "dft", "known_error": "On oxides and halides in our tests, it missed measured formation enthalpies by 0.07 eV per atom and volumes by 1% on average. Its competing phases and elements may have used any of our builds. Put on one zero, their energies agreed within 0.13 meV per atom in nine of ten, but about one magnetic run in fifty ended in another state."}, "notes": ["A learned potential took the relaxation's first steps, and DFT finished it. No distortion of lower symmetry was looked for, except any that an order of spins or orbitals brings, so the crystal may be unstable against one.", "The hull is built from a list of measured and predicted phases of these elements, in the same method. Most of those were relaxed by a learned potential and then loosely by DFT, which in a few left the potential's cell as it was.", "The formation energy is relative to diamond Ge, diamond Si and O₂ molecules.", "Our list of phases has no other structure of this formula, so none was compared.", "The gap in r²SCAN is typically 20 to 30% too narrow, by our tests."], "structure": {"cell": {"a": 4.965, "c": 7.439}, "sites": [["Ge", "2a", 0, 0, 0], ["Si", "2c", 0, 0.5, 0.25], ["O", "8g", 0.1288, 0.2606, 0.1294]], "relaxed_in": "r²SCAN", "before_relaxation": {"source": "a calculated one from the Alexandria database", "space_group": "I-4", "cell": {"a": 5.047, "c": 7.498}, "sites": [["Ge", "2a", 0, 0, 0], ["Si", "2c", 0, 0.5, 0.25], ["O", "8g", 0.1254, 0.2602, 0.1298]]}}, "values": {"formation_energy_eV_per_atom": -2.369, "energy_above_hull_meV_per_atom": 50, "cohesive_energy_eV_per_atom": 5.69, "band_gap_eV": 5.59, "gap_is_direct": false, "least_direct_gap_eV": 5.64, "density_g_per_cm3": 2.98, "volume_Å3_per_atom": 15.28, "magnetic_order": "none", "dimensions_of_bonding": 3, "is_polar": false, "nearest_neighbours_Å": {"Si–O": 1.62, "Ge–O": 1.74}, "neighbours": {"Ge": "4 O at 1.74 Å [GeO₄ tetrahedron]", "Si": "4 O at 1.62 Å [SiO₄ tetrahedron]", "O": "1 Si at 1.62 Å and 1 Ge at 1.74 Å (Si–O–Ge 135°)"}, "shortest_distances_of_other_pairs_Å": {"Ge–Si": 3.1}, "lowest_mixture_of_other_formulas": [{"formula": "GeO2", "space_group": "P4_2/mnm", "share_of_atoms": 0.5, "formation_energy_eV_per_atom": -1.818, "structure_is_from": "the Materials Project"}, {"formula": "SiO2", "space_group": "P3_221", "share_of_atoms": 0.5, "formation_energy_eV_per_atom": -3.021, "structure_is_from": "the Materials Project"}], "energy_above_that_mixture_meV_per_atom": 50}, "notes_on_the_results": {"notes": ["Through its 4 O, Ge shares corners with 4 Si. Through its 4 O, Si shares corners with 4 Ge.", "The relaxed crystal is itself among the listed phases, one from Alexandria.", "No moments survive from a start with parallel spins.", "The band gap is indirect, from a point near k = (0.37, 0.28, 0.02) to Γ. The least direct gap lies at Γ. Here k is in the reciprocal axes of the conventional cell."]}, "run_times": {"relaxation_and_ground_state": ["The learned potential PET-MAD, first guess at the structure, which DFT may not use (6 atoms): 13 s on 4 vCPUs (AMD EPYC).", "r²SCAN single point, 2 runs (6 atoms): 7 s (432 k-points) and 8 s (5×5×5 k-mesh, spin-polarised) on 4 vCPUs (Intel Xeon).", "r²SCAN relaxation (6 atoms, 5×5×5 k-mesh, 4 steps): 4 s on 4 vCPUs (Intel Xeon Platinum 8559C).", "r²SCAN single point with band energies, 3 runs (6 atoms, 5×5×5 k-mesh): from 4 s (bands at 15 k-points) to 5 s (bands at 25 k-points) on 4 vCPUs (AMD EPYC), summing to 14 s.", "Together these used 3.1 vCPU-minutes."]}}